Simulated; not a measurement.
{"formula": "InAlP2Se8", "space_group": "P222", "property": "infrared spectrum", "method": {"name": "r²SCAN+rVV10, from the harmonic vibrations at Γ and the Born charges, with the response to a field in r²SCAN", "program": "dft", "known_error": "In our tests of r²SCAN on 200 measured infrared and Raman lines of 41 crystals, half of the frequencies were within 1.6% and nine in ten within 7%, soft ones worst, but no intensity was compared with a measurement."}, "notes": ["By symmetry, the optical modes are 6A, seen in Raman spectra alone; and 9B1 + 9B2 + 9B3, seen in both Raman and infrared spectra.", "Only a few kinds of bond are examined in naming a mode's motion, so it may also stretch others.", "The lines are at their harmonic, transverse frequencies. Stability away from Γ wasn't calculated. Intensities are areas, averaged over directions and for a mole of the formula as it's written. A relative one has the largest as 100, and is null where symmetry forbids the line. Brackets give the direction of the field that is absorbed. Only the main shares of the kinetic energy are given.", "The remaining notes are on the crystal's structure and ground state.", "The gap in r²SCAN+rVV10 is typically 20 to 30% too narrow, by our tests."], "caution": "Some of these results are doubtful; see the notes after them.", "structure": {"cell": {"a": 6.009, "b": 6.404, "c": 9.333}, "sites": [["In", "1a", 0, 0, 0], ["Al", "1g", 0, 0.5, 0.5], ["P", "1c", 0, 0.5, 0], ["P", "1h", 0.5, 0.5, 0.5], ["Se", "4u", 0.2202, 0.2906, 0.1293], ["Se", "4u", 0.2709, 0.2908, 0.6208]], "relaxed_in": "r²SCAN+rVV10", "starting_structure": "a calculated one, made by putting other elements into a structure from the Materials Project or the Crystallography Open Database and relaxing it with the learned potential PET-OMat"}, "values": {"infrared_active_lines": 27, "strongest_line_cm-1": 363, "its_intensity_km_per_mol": 1225, "total_intensity_km_per_mol": 2509, "highest_polar_longitudinal_frequency_cm-1": 481, "lines": [{"frequency_cm-1": 25, "symmetry": "B2 (∥ b)", "relative_intensity": 0, "raman_active": true, "kinetic_energy": "Se 89%"}, {"frequency_cm-1": 35, "symmetry": "B3 (∥ a)", "relative_intensity": 0, "raman_active": true, "kinetic_energy": "Se 57%, In 37%"}, {"frequency_cm-1": 41, "symmetry": "B1 (∥ c)", "relative_intensity": 0, "raman_active": true, "kinetic_energy": "Se 82%"}, {"frequency_cm-1": 42, "symmetry": "B3 (∥ a)", "relative_intensity": 0, "raman_active": true, "kinetic_energy": "Se 95%"}, {"frequency_cm-1": 50, "symmetry": "B1 (∥ c)", "relative_intensity": 0, "raman_active": true, "kinetic_energy": "Se 51%, In 46%"}, {"frequency_cm-1": 61, "symmetry": "B2 (∥ b)", "relative_intensity": 0, "raman_active": true, "kinetic_energy": "Se 85%"}, {"frequency_cm-1": 68, "symmetry": "B3 (∥ a)", "relative_intensity": 0, "raman_active": true, "kinetic_energy": "Se 82%"}, {"frequency_cm-1": 81, "symmetry": "A", "relative_intensity": null, "raman_active": true, "kinetic_energy": "Se 100%"}, {"frequency_cm-1": 83, "symmetry": "B1 (∥ c)", "relative_intensity": 1, "raman_active": true, "kinetic_energy": "Se 80%, Al 15%"}, {"frequency_cm-1": 86, "symmetry": "B2 (∥ b)", "relative_intensity": 0, "raman_active": true, "kinetic_energy": "Se 89%"}, {"frequency_cm-1": 88, "symmetry": "A", "relative_intensity": null, "raman_active": true, "kinetic_energy": "Se 100%"}, {"frequency_cm-1": 114, "symmetry": "B3 (∥ a)", "relative_intensity": 0, "raman_active": true, "kinetic_energy": "Se 87%"}, {"frequency_cm-1": 119, "symmetry": "B1 (∥ c)", "relative_intensity": 0, "raman_active": true, "kinetic_energy": "Se 83%"}, {"frequency_cm-1": 122, "symmetry": "B2 (∥ b)", "relative_intensity": 0, "raman_active": true, "kinetic_energy": "Se 86%"}, {"frequency_cm-1": 133, "symmetry": "B1 (∥ c)", "relative_intensity": 0, "raman_active": true, "kinetic_energy": "Se 89%"}, {"frequency_cm-1": 169, "symmetry": "B2 (∥ b)", "relative_intensity": 10, "raman_active": true, "kinetic_energy": "Se 65%, In 32%"}, {"frequency_cm-1": 192, "symmetry": "A", "relative_intensity": null, "raman_active": true, "kinetic_energy": "Se 100%"}, {"frequency_cm-1": 196, "symmetry": "A", "relative_intensity": null, "raman_active": true, "kinetic_energy": "Se 100%"}, {"frequency_cm-1": 198, "symmetry": "B3 (∥ a)", "relative_intensity": 0, "raman_active": true, "kinetic_energy": "Se 89%"}, {"frequency_cm-1": 198, "symmetry": "B1 (∥ c)", "relative_intensity": 0, "raman_active": true, "kinetic_energy": "Se 73%, In 26%"}, {"frequency_cm-1": 204, "symmetry": "B3 (∥ a)", "relative_intensity": 0, "raman_active": true, "kinetic_energy": "Se 70%, In 28%"}, {"frequency_cm-1": 228, "symmetry": "A", "relative_intensity": null, "raman_active": true, "kinetic_energy": "Se 100%"}, {"frequency_cm-1": 237, "symmetry": "A", "relative_intensity": null, "raman_active": true, "kinetic_energy": "Se 100%"}, {"frequency_cm-1": 241, "symmetry": "B2 (∥ b)", "relative_intensity": 23, "raman_active": true, "kinetic_energy": "Se 58%, In 36%"}, {"frequency_cm-1": 293, "symmetry": "B1 (∥ c)", "relative_intensity": 5, "raman_active": true, "kinetic_energy": "Al 63%, Se 25%"}, {"frequency_cm-1": 322, "symmetry": "B2 (∥ b)", "relative_intensity": 0, "raman_active": true, "kinetic_energy": "Al 60%, Se 22%, P 19%"}, {"frequency_cm-1": 363, "symmetry": "B3 (∥ a)", "relative_intensity": 100, "raman_active": true, "kinetic_energy": "Al 51%, P 33%, Se 16%", "motion": "stretches P–Se"}, {"frequency_cm-1": 406, "symmetry": "B1 (∥ c)", "relative_intensity": 12, "raman_active": true, "kinetic_energy": "P 79%, Se 20%", "motion": "stretches P–Se"}, {"frequency_cm-1": 414, "symmetry": "B3 (∥ a)", "relative_intensity": 4, "raman_active": true, "kinetic_energy": "P 79%, Se 19%", "motion": "stretches P–Se"}, {"frequency_cm-1": 419, "symmetry": "B2 (∥ b)", "relative_intensity": 26, "raman_active": true, "kinetic_energy": "P 84%", "motion": "stretches P–Se"}, {"frequency_cm-1": 422, "symmetry": "B1 (∥ c)", "relative_intensity": 7, "raman_active": true, "kinetic_energy": "P 68%, Se 21%", "motion": "stretches P–Se"}, {"frequency_cm-1": 457, "symmetry": "B2 (∥ b)", "relative_intensity": 13, "raman_active": true, "kinetic_energy": "P 64%, Se 19%, Al 18%", "motion": "stretches P–Se"}, {"frequency_cm-1": 481, "symmetry": "B3 (∥ a)", "relative_intensity": 0, "raman_active": true, "kinetic_energy": "P 55%, Al 36%", "motion": "stretches P–Se"}]}, "ground_state": {"method": "r²SCAN+rVV10", "program": "dft", "energy_above_hull_meV_per_atom": 81, "magnetic_order": "none"}, "notes_on_the_results": {"notes": ["The Born charges, as means over directions and each element's atoms, are 2.43 for In, 2.11 for Al, 2.10 for P and −1.09 for Se. A line's dipole needn't follow from the mean Born charges, since their principal values run from 1.20 to 4.57 for In, from 0.73 to 3.84 for Al, from 0.99 to 4.07 for P and from −2.04 to −0.39 for Se.", "In this method a strain lowers the structure's energy, so it is mechanically unstable, and these values are for it undistorted."]}, "run_times": {"this_property": ["r²SCAN+rVV10 finite-difference Γ-point phonons with their ground state (12 atoms, 54 k-points): 8.1 min on 4 vCPUs (Intel Xeon 6975P-C).", "r²SCAN DFPT permittivity and Born charges with their ground state (12 atoms, 54 k-points, further k-points of its own for the field's response): 81 s on 4 vCPUs (Intel Xeon 6975P-C).", "Together these used 38 vCPU-minutes."]}}